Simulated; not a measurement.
{"material": "amorphous Si₀.₈Hf₀.₂O₂ on monolayer MoS₂", "family": "amorphous insulators on monolayer channels", "design": {"channel": "MoS2", "host": "Si", "guest": "Hf", "share": 0.2, "nitrogen": 0}, "what": "band alignment of amorphous Si₀.₈Hf₀.₂O₂ and monolayer MoS₂, as the mean of 16 stacks", "method": "A stack is periodic, with one perfect trigonal prismatic sheet of 12 formula units between the two faces of a film of the insulator. The film was melted and quenched alone by the learned potential PET-MAD, with every mass set to 25 u, and four hydrogens on each face, which extra anions balance (two H₂O in an oxide). Restraints kept it within 21 Å, the anions apart, and each hydrogen on an anion near its face. That potential, with D3's dispersion, laid the sheet on the film and set the stack's height. Then r²SCAN+rVV10 relaxed its atoms for up to about eight steps at Γ, and r²SCAN at one other k-point lined up the sheet and the film's middle by the potentials at their atoms. The insulator's edges are medians over 6 cells of the glass alone, which PET-MAD quenched and r²SCAN relaxed. They are from PBE0 with 1/ε∞ of exact exchange, in one snapshot of PET-MAD's zero-point and 300 K vibrations. The sheet is cut from the 2H crystal, as r²SCAN+rVV10 relaxes that. Its edges are the free sheet's in HSE06, each moved as spin–orbit coupling moves r²SCAN's. The code is our DFT code, but for the crystal, the spin–orbit shifts and the glass's ε∞, which are VASP's. The optical permittivity is from r²SCAN in VASP.", "check_against_measurements": {"summary": "This method failed its check, against 20 barriers for holes by photoemission on MoS₂ and WS₂ of one or more layers. A change of insulator was 1.31 eV off (root mean square), where 0.5 was allowed and predicting no change gives 1.28. The values were 1.0 eV off, and the worst, one each of TiO₂ and ZnO, 2.5 eV. Three changes of channel on silica were 0.95 eV off, against 0.57. Six conduction edges by internal photoemission were from 0.4 eV too low to 1.4 eV too high. These figures are from before hydrogen was tethered to the anions in the melt. The channel's gap, which the barrier for electrons subtracts, is unchecked, as are the density, the permittivity and the bonds.", "properties": {}}, "caveats": ["The barriers rest on the dipoles of the film's faces, which the potential and the assumed amount of hydrogen set, and the standard errors leave that out. The potential feels no long-range field, and nothing keeps a film unpolarised. So a stack's barriers are for the film's middle, between faces whose own can differ by 2 eV. An insulator that is grown on a sheet may meet it quite differently, and its screening of the sheet's gap isn't included.", "A stack has a gap if r²SCAN gives it over 0.3 eV at its one k-point. The others are averaged in, and the mean is unsound if they are the majority.", "By our own rule, a cell is partly crystallised if its cations' strongest Bragg peak is over half a perfect crystal's. Glassy ones have 0.15 to 0.4 of it, and some lie between.", "The hybrid's gaps of these glasses can miss those of real films by about 2 eV either way. Silica's is 9.9 eV against a measured 8.9 (Afanas'ev and Stesmans, 2000).", "The quick quench leaves defects in some films, such as molecules of water, or silicon with under four anions."], "against_photoemission": "This very pair wasn't compared. In the check's SiO₂ on monolayer MoS₂, the insulator's conduction edge over the channel's valence edge is 1.41 eV above one group's measured value. In the check's SiO₂ on multilayer MoS₂, the insulator's conduction edge over the channel's valence edge is 0.97 eV above one group's measured value. This design may miss by another amount.", "percent_of_stacks_with_a_gap": 100.0, "channel_gap_ev": 2.088, "values": {"electron_barrier_ev": 3.013, "hole_barrier_ev": 3.854, "insulator_gap_ev": 8.956, "density_g_cm3": 3.265, "optical_permittivity": 2.344}, "standard_errors_of_sampling": {"electron_barrier_ev": 0.238, "hole_barrier_ev": 0.125, "insulator_gap_ev": 0.178, "density_g_cm3": 0.031, "optical_permittivity": 0.02}, "standard_deviation_between_stacks_ev": 0.466, "with_the_glass_edges_from": {"r2scan": {"electron_barrier_ev": 2.038, "hole_barrier_ev": 1.638}, "hse06": {"electron_barrier_ev": 2.301, "hole_barrier_ev": 2.46}, "dielectric_dependent_pbe0_at_rest": {"electron_barrier_ev": 3.111, "hole_barrier_ev": 4.044}}, "partly_crystallised_but_counted_with_the_rest": {"stacks": "0 of 16", "cells_of_the_glass": "0 of 6"}, "estimate_for_four_sheets": {"how": "No such stack was calculated. Four free sheets' edges are placed by the potentials at their outermost sheet's atoms, in the monolayer's line-up. They are from a 6×6 k-mesh, which can widen the gap by about 0.1 eV.", "electron_barrier_ev": 3.021, "hole_barrier_ev": 4.394, "channel_gap_ev": 1.541}, "definitions": "The barrier for holes is the channel's valence edge less the insulator's, and that for electrons is the insulator's conduction edge less the channel's. By our own rule, the glass's valence edge passes over one filled level for every 20 anions, which in oxides usually puts it 0.2 to 0.7 eV under the highest, and with nitrogen can put it further. Its conduction edge passes over up to as many empty levels that are spread over fewer than ten atoms.", "run_times": ["r²SCAN and HSE06 on the channel in our DFT code, 2 runs (3 to 12 atoms): 8 to 30 s each on 16 vCPUs (AMD EPYC, Intel Xeon).", "melt, quench and vibrations of the glass with PET-MAD, 6 runs (105 atoms): 878 to 936 s each on 4 vCPUs (Intel Xeon).", "r²SCAN relaxation of the glass in our DFT code, 6 runs (105 atoms): 92 to 231 s each on 16 vCPUs (AMD EPYC, Intel Xeon).", "levels of the glass in our DFT code, once with HSE06 and twice with dielectric-dependent PBE0, 6 runs (105 atoms): 227 to 608 s each on 16 vCPUs (AMD EPYC, Intel Xeon).", "melt and quench of the film with PET-MAD, 16 runs (132 atoms): 794 to 2,226 s each on 4 vCPUs (AMD EPYC, Intel Xeon).", "relaxation of the sheet on the film with PET-MAD and D3, 16 runs (168 atoms): 414 to 734 s each on 4 vCPUs (AMD EPYC).", "r²SCAN+rVV10 relaxation of the stack in our DFT code, 16 runs (168 atoms): 65 to 199 s each on 16 vCPUs (AMD EPYC, Intel Xeon)."]}